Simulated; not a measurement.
{"formula": "Y7ScO12", "space_group": "C2/c", "property": "phonon spectrum", "method": {"name": "harmonic phonons by finite displacements in r²SCAN", "program": "The DFT code for the forces and phonopy 4.13 for the interpolation, with our own scripts for the force constants and sums", "known_error": "In our tests of r²SCAN on insulators without moments, the highest optical frequency at Γ, without any longitudinal shift, was typically 1.3% from the measured one (91 crystals) and the entropy at 298 K 1.2% (62), with nine in ten within about 6 and 4%, but one soft polar mode was 30% too low."}, "notes": ["The force constants are from frozen waves at 6 distinct wavevectors, on a superlattice that is at least 18 Å across.", "The LO–TO splitting is from Born charges and ε∞ found by perturbation theory with r²SCAN.", "The optical frequencies at Γ are without the shift of the longitudinal modes.", "The sums over the modes are given whether or not the crystal survives to each temperature, and leave out anharmonicity and thermal expansion.", "An instability between the calculated wavevectors could be missed, as could a weak one to a uniform strain.", "The Debye temperature is that of a Debye spectrum with the same mean frequency, and can lie far from the usual one, which rests on the sound waves.", "The dispersion's lines are in the reciprocal axes of the conventional cell, and run from Γ up to the wave that doubles the primitive cell. A point with * is interpolated, which is least sure for the lowest branches, and can make a real mode imaginary. At ζ = 0 the longitudinal modes have their shift for that direction. Only the lowest and the highest modes are listed, and … stands for the rest.", "Wavevectors q are in the reciprocal axes of the conventional cell.", "The remaining notes are on the crystal's structure and ground state.", "The gap in r²SCAN is typically 20 to 30% too narrow, by our tests."], "structure": {"cell": {"a": 14.833, "b": 10.518, "c": 10.51, "beta": 134.84}, "sites": [["Y", "4a", 0, 0, 0], ["Y", "4e", 0, 0.2203, 0.25], ["Y", "4e", 0, 0.7117, 0.25], ["Y", "8f", 0.216, 0.2514, 0.7176], ["Y", "8f", 0.2461, 0.4981, 0.5302], ["Sc", "4b", 0, 0.5, 0], ["O", "8f", 0.0903, 0.3738, 0.4571], ["O", "8f", 0.1003, 0.1314, 0.7436], ["O", "8f", 0.1262, 0.364, 0.0338], ["O", "8f", 0.1314, 0.1403, 0.2296], ["O", "8f", 0.1356, 0.41, 0.7628], ["O", "8f", 0.1408, 0.1008, 0.5104]], "relaxed_in": "r²SCAN", "starting_structure": "an ordered model of a disordered alloy, made by putting other elements into a structure from the Materials Project or the Crystallography Open Database and relaxing it with the learned potential PET-OMat"}, "values": {"has_imaginary_modes": false, "highest_frequency_cm-1": 630, "optical_frequencies_at_gamma_cm-1": [111, 122, 126, 127, 127, 129, 131, 135, 135, 137, 138, 145, 156, 161, 168, 170, 173, 177, 177, 177, 179, 179, 181, 184, 190, 191, 192, 205, 207, 220, 231, 234, 235, 237, 245, 247, 247, 247, 252, 254, 255, 269, 270, 278, 289, 296, 311, 311, 314, 315, 316, 316, 320, 320, 321, 328, 329, 330, 333, 335, 336, 337, 337, 341, 343, 344, 345, 350, 356, 358, 360, 361, 362, 363, 364, 371, 376, 376, 378, 385, 392, 395, 398, 398, 402, 419, 419, 420, 431, 431, 434, 439, 440, 449, 458, 462, 466, 468, 470, 487, 488, 488, 524, 526, 528, 533, 563, 564, 565, 566, 573, 574, 592, 593, 596, 601, 601], "highest_longitudinal_frequency_at_gamma_cm-1": 630, "frequencies_at_zone_boundary_cm-1": {"q = (1/2, 1/2, 0)": [71, 76, 84, 90, 103, 111, 120, 122, 129, 130, 136, 137, 139, 142, 149, 153, 159, 160, 162, 164, 166, 168, 171, 173, 178, 179, 186, 186, 189, 196, 203, 207, 216, 223, 228, 231, 238, 243, 251, 260, 264, 270, 271, 275, 279, 280, 285, 292, 293, 296, 299, 300, 303, 304, 306, 310, 312, 319, 319, 324, 325, 327, 331, 334, 336, 339, 341, 351, 352, 353, 358, 359, 360, 363, 364, 367, 370, 374, 376, 379, 389, 390, 392, 397, 402, 403, 405, 411, 411, 413, 420, 423, 436, 438, 446, 457, 459, 460, 468, 469, 474, 482, 482, 486, 524, 529, 537, 537, 553, 557, 564, 569, 574, 578, 582, 585, 602, 605, 612, 620], "q = (1/2, 1/2, 1/2)": [72, 74, 87, 88, 106, 108, 122, 124, 127, 131, 136, 136, 139, 140, 147, 151, 154, 159, 164, 166, 166, 168, 174, 175, 176, 179, 186, 188, 195, 196, 200, 202, 219, 224, 229, 232, 236, 238, 252, 258, 264, 274, 274, 276, 280, 283, 284, 288, 293, 293, 296, 300, 302, 303, 308, 310, 314, 316, 320, 324, 326, 330, 331, 336, 337, 342, 342, 346, 350, 351, 356, 357, 360, 361, 365, 365, 372, 377, 377, 378, 388, 389, 396, 399, 402, 402, 406, 406, 412, 414, 422, 422, 433, 440, 450, 451, 458, 462, 467, 471, 477, 478, 483, 486, 527, 529, 535, 538, 553, 556, 567, 570, 573, 578, 583, 583, 601, 606, 612, 619], "q = (0, 0, 1/2)": [73, 73, 88, 88, 108, 108, 123, 123, 131, 131, 135, 135, 139, 139, 150, 150, 153, 153, 165, 165, 167, 167, 175, 175, 176, 176, 187, 187, 194, 194, 203, 203, 224, 224, 229, 229, 234, 234, 262, 262, 265, 265, 276, 276, 280, 280, 289, 289, 292, 292, 296, 296, 300, 300, 309, 309, 316, 316, 319, 319, 329, 329, 333, 333, 343, 343, 347, 347, 351, 351, 354, 354, 363, 363, 368, 368, 374, 374, 377, 377, 391, 391, 394, 394, 402, 402, 406, 406, 411, 411, 422, 422, 439, 439, 449, 449, 461, 461, 468, 468, 478, 478, 484, 484, 525, 525, 535, 535, 557, 557, 569, 569, 576, 576, 583, 583, 602, 602, 614, 614], "q = (1, 0, 1/2)": [74, 74, 87, 87, 106, 106, 124, 124, 126, 126, 135, 135, 141, 141, 148, 148, 159, 159, 165, 165, 169, 169, 173, 173, 180, 180, 186, 186, 195, 195, 200, 200, 220, 220, 230, 230, 240, 240, 254, 254, 262, 262, 278, 278, 283, 283, 286, 286, 296, 296, 299, 299, 304, 304, 306, 306, 317, 317, 323, 323, 327, 327, 332, 332, 333, 333, 346, 346, 351, 351, 359, 359, 363, 363, 367, 367, 369, 369, 378, 378, 388, 388, 395, 395, 403, 403, 409, 409, 412, 412, 421, 421, 436, 436, 449, 449, 463, 463, 466, 466, 481, 481, 483, 483, 530, 530, 538, 538, 553, 553, 565, 565, 575, 575, 584, 584, 606, 606, 616, 616], "q = (1, 0, 0)": [97, 99, 101, 103, 104, 114, 117, 119, 120, 121, 122, 126, 126, 133, 134, 142, 143, 148, 149, 150, 184, 184, 185, 186, 186, 189, 191, 194, 197, 198, 200, 210, 214, 219, 239, 241, 241, 243, 244, 257, 258, 264, 264, 267, 273, 275, 281, 285, 287, 293, 296, 300, 300, 302, 304, 308, 310, 312, 317, 320, 328, 329, 334, 334, 335, 336, 337, 343, 344, 346, 347, 349, 359, 369, 370, 374, 375, 376, 377, 380, 382, 383, 390, 399, 402, 404, 413, 417, 419, 424, 424, 437, 438, 439, 443, 445, 465, 465, 470, 471, 474, 479, 482, 486, 515, 518, 520, 556, 558, 562, 564, 566, 568, 571, 596, 597, 599, 614, 616, 618]}, "dispersion_cm-1": {"(ζ, 0, 0)": {"ζ = 0": [0, 0, 0, 111, 122, 126, 127, 127, 129, 131, 135, 135, 137, 138, 145, 156, 161, "…", 593, 596, 601, 601, 628], "ζ = 1/2*": [59, 60, 105, 109, 112, 113, 117, 118, 124, 125, 130, 132, 137, 140, 143, "…", 594, 596, 607, 611, 622], "ζ = 1": [97, 99, 101, 103, 104, 114, 117, 119, 120, 121, 122, 126, 126, 133, 134, "…", 597, 599, 614, 616, 618]}, "(0, ζ, 0)": {"ζ = 0": [0, 0, 0, 111, 122, 126, 127, 127, 129, 131, 135, 135, 137, 138, 145, 156, 161, "…", 592, 596, 601, 601, 629], "ζ = 1/2*": [59, 61, 104, 111, 111, 112, 115, 121, 123, 125, 131, 134, 138, 140, 143, "…", 594, 595, 607, 611, 624], "ζ = 1": [97, 99, 101, 103, 104, 114, 117, 119, 120, 121, 122, 126, 126, 133, 134, "…", 597, 599, 614, 616, 618]}, "(0, 0, ζ)": {"ζ = 0": [0, 0, 0, 111, 122, 126, 127, 127, 129, 131, 135, 135, 137, 138, 145, 156, 161, "…", 593, 596, 601, 601, 625], "ζ = 1/4*": [39, 43, 75, 100, 115, 115, 121, 125, 130, 131, 138, 138, 141, 143, 146, "…", 589, 600, 602, 606, 622], "ζ = 1/2": [73, 73, 88, 88, 108, 108, 123, 123, 131, 131, 135, 135, 139, 139, 150, 150, 153, 153, 165, 165, 167, 167, 175, 175, 176, 176, 187, 187, 194, 194, "…", 569, 569, 576, 576, 583, 583, 602, 602, 614, 614]}}, "density_of_states": {"bin_width_cm-1": 40, "percent_of_modes": [0, 1, 5, 9, 10, 6, 7, 11, 12, 10, 7, 7, 2, 4, 6, 3]}, "mean_frequency_cm-1": 326, "mean_frequency_by_element_cm-1": {"Y": 201, "Sc": 258, "O": 404}, "debye_temperature_of_the_mean_frequency_K": 625, "widest_gap_cm-1": 27, "branch_groups": [{"branches": 104, "range_cm-1": [0, 488], "kinetic_energy_percent": {"O": 55, "Y": 40}}, {"branches": 16, "range_cm-1": [515, 630], "kinetic_energy_percent": {"O": 94}}], "zero_point_energy_meV_per_atom": 60.6, "vibrational_free_energy_meV_per_atom": {"50 K": 61, "100 K": 59, "200 K": 51, "298 K": 35, "600 K": -52, "1000 K": -223}, "vibrational_entropy_J_per_K_mol_atoms": {"50 K": 0.8, "100 K": 3.9, "200 K": 12.0, "298 K": 19.3, "600 K": 34.7, "1000 K": 47.0}, "isochoric_heat_capacity_J_per_K_mol_atoms": {"50 K": 2.1, "100 K": 7.5, "200 K": 16.0, "298 K": 20.0, "600 K": 23.5, "1000 K": 24.4}, "isochoric_specific_heat_at_298_K_J_per_g_K": 0.465, "mean_on_site_force_constant_N_per_m": {"Y": 256, "Sc": 202, "O": 166}, "rms_displacement_along_one_axis_at_298_K_Å": {"Y": 0.062, "Sc": 0.067, "O": 0.074}, "rms_displacement_along_one_axis_at_0_K_Å": {"Y": 0.034, "Sc": 0.041, "O": 0.054}, "rms_displacement_by_axis_at_298_K_Å": {"Y": {"a": 0.063, "b": 0.062, "c": 0.062}, "Sc": {"a": 0.065, "b": 0.067, "c": 0.066}, "O": {"a": 0.074, "b": 0.074, "c": 0.074}}}, "ground_state": {"method": "r²SCAN", "program": "dft", "energy_above_hull_meV_per_atom": 14, "magnetic_order": "none"}, "notes_on_the_results": {"notes": ["The zone's boundary is listed only where a wave doubles the cell. The softest mode there has 83% of its kinetic energy on Y and 17% on O. Y moves furthest."]}, "run_times": {"this_property": ["r²SCAN single point, 283 runs: from 16 s (40 atoms, 32 k-points) to 54 s (80 atoms, 16 k-points) on 16 vCPUs (AMD EPYC), summing to 2.9 h.", "r²SCAN DFPT permittivity and Born charges with their ground state (40 atoms, 24 k-points, further k-points of its own for the field's response): 36 s on 16 vCPUs (AMD EPYC).", "phonopy, phonon spectrum and thermal properties from given force constants (40 atoms): 18 s on 4 vCPUs (AMD EPYC).", "phonopy, phonon density of states from given force constants (40 atoms): 6 s on 4 vCPUs (AMD EPYC).", "phonopy, phonon dispersion from given force constants (40 atoms): 3 s on 4 vCPUs (AMD EPYC).", "Together these used 47 vCPU-hours."]}}